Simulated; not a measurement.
{"material": "amorphous Al₀.₈Si₀.₂O₁.₆ on monolayer WSe₂", "family": "amorphous insulators on monolayer channels", "design": {"channel": "WSe2", "host": "Al", "guest": "Si", "share": 0.2, "nitrogen": 0}, "what": "band alignment of amorphous Al₀.₈Si₀.₂O₁.₆ and monolayer WSe₂, as the mean of 10 stacks", "method": "A stack is periodic, with one perfect trigonal prismatic sheet of 12 formula units between the two faces of a film of the insulator. The film was melted and quenched alone by the learned potential PET-MAD, with every mass set to 25 u, and four hydrogens on each face, which extra anions balance (two H₂O in an oxide). Restraints kept it within 21 Å, the anions apart, and each hydrogen on an anion near its face. That potential, with D3's dispersion, laid the sheet on the film and set the stack's height. Then r²SCAN+rVV10 relaxed its atoms for up to about eight steps at Γ, and r²SCAN at one other k-point lined up the sheet and the film's middle by the potentials at their atoms. The insulator's edges are medians over 6 cells of the glass alone, which PET-MAD quenched and r²SCAN relaxed. They are from PBE0 with 1/ε∞ of exact exchange, in one snapshot of PET-MAD's zero-point and 300 K vibrations. The sheet is cut from the 2H crystal, as r²SCAN+rVV10 relaxes that. Its edges are the free sheet's in HSE06, each moved as spin–orbit coupling moves r²SCAN's. The code is our DFT code, but for the crystal, the spin–orbit shifts and the glass's ε∞, which are VASP's. VASP is version 6.6.1, in our patched build r9 for the channel, and our patched build r10 for the permittivity. Stacks and cells of the glass are tested by their structures, with limits of our own, and those that fail are left out of the means. A stack fails if its film flew apart in the melt, if its film is polarised, if it holds a molecule of N₂, or if it partly crystallised. A cell of the glass fails for either of the last two reasons, and also counts as partly crystallised if neighbouring cations' bond-order vectors q₆ overlap by over 0.5 on average. One with a bond between two anions is also run in r²SCAN on 2×2×2 k-points, and fails unless it has a gap of at least 0.5 eV there. Any that fail several tests are counted under only one. The method's own check against measurements was made without these tests. A film counts as polarised if its ions' formal charges, such as −2 for O, add up to a dipole of over 15 e Å, or if its potential varies by over 1 eV with depth. That potential is r²SCAN's at the atoms, less the bulk glass's, averaged over each of six layers 3 Å deep, and without the part that the two surfaces share in the median of this design's films. PET-MAD gives forces in two ways, as the gradient of its energy and by a quicker direct prediction, which needn't agree with it. The glass alone was quenched with the gradient. The stacks, and the glasses in the method's own check against measurements, were quenched with the direct forces. The optical permittivity is from r²SCAN in VASP.", "check_against_measurements": {"summary": "This method failed its check, against 20 barriers for holes by photoemission on MoS₂ and WS₂ of one or more layers. A change of insulator was 1.31 eV off (root mean square), where 0.5 was allowed and predicting no change gives 1.28. The values were 1.0 eV off, and the worst, one each of TiO₂ and ZnO, 2.5 eV. Three changes of channel on silica were 0.95 eV off, against 0.57. Six conduction edges by internal photoemission were from 0.4 eV too low to 1.4 eV too high. These figures are from before hydrogen was tethered to the anions in the melt. The channel's gap, which the barrier for electrons subtracts, is unchecked, as are the density, the permittivity and the bonds.", "properties": {}}, "caveats": ["A stack has a gap if r²SCAN gives it over 0.3 eV at its one k-point. The others are averaged in, and the mean is unsound if they are the majority.", "By our own rule, a cell is partly crystallised if its cations' strongest Bragg peak is over half a perfect crystal's. Glassy ones have 0.15 to 0.4 of it, and some lie between.", "The hybrid's gaps of these glasses can miss those of real films by about 2 eV either way. Silica's is 9.9 eV against a measured 8.9 (Afanas'ev and Stesmans, 2000).", "The quick quench leaves defects in some films, such as molecules of water, or silicon with under four anions."], "caution": "Some of these results are doubtful; see the notes after them.", "percent_of_stacks_with_a_gap": 100.0, "channel_gap_ev": 1.763, "values": {"electron_barrier_ev": 1.672, "hole_barrier_ev": 4.193, "insulator_gap_ev": 7.628, "density_g_cm3": 2.727, "optical_permittivity": 2.516}, "standard_errors_of_sampling": {"electron_barrier_ev": 0.119, "hole_barrier_ev": 0.171, "insulator_gap_ev": 0.131, "density_g_cm3": 0.064, "optical_permittivity": 0.04}, "standard_deviation_between_stacks_ev": 0.365, "with_the_glass_edges_from": {"r2scan": {"electron_barrier_ev": 0.733, "hole_barrier_ev": 2.102}, "hse06": {"electron_barrier_ev": 0.971, "hole_barrier_ev": 2.974}, "dielectric_dependent_pbe0_at_rest": {"electron_barrier_ev": 1.828, "hole_barrier_ev": 4.337}}, "tests_of_the_structures": {"stacks": {"calculated": 16, "passed": 10, "polarised": 6}, "cells_of_the_glass": {"calculated": 6, "passed": 6}}, "estimate_for_four_sheets": {"how": "No such stack was calculated. Four free sheets' edges are placed by the potentials at their outermost sheet's atoms, in the monolayer's line-up. They are from a 6×6 k-mesh, which can widen the gap by about 0.1 eV.", "electron_barrier_ev": 1.788, "hole_barrier_ev": 4.25, "channel_gap_ev": 1.59}, "definitions": "The barrier for holes is the channel's valence edge less the insulator's, and that for electrons is the insulator's conduction edge less the channel's. By our own rule, the glass's valence edge passes over one filled level for every 20 anions, which in oxides usually puts it 0.2 to 0.7 eV under the highest, and with nitrogen can put it further. Its conduction edge passes over up to as many empty levels that are spread over fewer than ten atoms.", "notes_on_the_results": {"caveats": ["The barriers rest on the dipoles of the film's faces, which the potential and the assumed amount of hydrogen set, and the standard errors leave that out. The potential feels no long-range field, and nothing keeps a film unpolarised. So a stack's barriers are for the film's middle, between faces whose own can differ by up to 1 eV in the stacks that count. An insulator that is grown on a sheet may meet it quite differently, and its screening of the sheet's gap isn't included."]}, "run_times": ["r²SCAN and HSE06 on the channel in our DFT code, 2 runs (3 to 12 atoms): 24 to 45 s each on 16 vCPUs (AMD EPYC, Intel Xeon).", "melt and quench of the film with PET-MAD, 16 runs (155 atoms): 1,679 to 3,395 s each on 4 vCPUs (AMD EPYC, Intel Xeon).", "relaxation of the sheet on the film with PET-MAD and D3, 16 runs (191 atoms): 512 to 1,064 s each on 4 vCPUs (AMD EPYC).", "r²SCAN+rVV10 relaxation of the stack in our DFT code, 16 runs (191 atoms): 76 to 175 s each on 16 vCPUs (AMD EPYC, Intel Xeon).", "melt, quench and vibrations of the glass with PET-MAD, on its energy's gradient, 6 runs (117 atoms): 5,749 to 5,872 s each on 4 vCPUs (AMD EPYC).", "r²SCAN relaxation of the glass in our DFT code, 6 runs (117 atoms): 71 to 146 s each on 16 vCPUs (AMD EPYC).", "levels of the glass in our DFT code, once with HSE06 and twice with dielectric-dependent PBE0, 6 runs (117 atoms): 137 to 496 s each on 16 vCPUs (AMD EPYC, Intel Xeon)."]}